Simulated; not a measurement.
{"formula": "Cu2RhSe2S", "space_group": "C2/m", "property": "band gap", "method": {"name": "HSE06, without phonons or spin–orbit coupling", "program": "dft", "known_error": "In our tests HSE06 closed several narrow gaps, of up to 0.3 eV, and an optical one of 0.75 eV. A zero can also be false where the real crystal has a lower symmetry."}, "notes": ["The calculation keeps the crystal's symmetry, so it could miss a gap that needs orbitals or charges to order, or atoms to pair."], "structure": {"cell": {"a": 18.042, "b": 3.65, "c": 6.683, "beta": 93.07}, "sites": [["Cu", "4i", 0.0292, 0, 0.174], ["Cu", "4i", 0.2956, 0, 0.5441], ["Rh", "4i", 0.3428, 0, 0.9457], ["Se", "4i", 0.2445, 0, 0.2073], ["Se", "4i", 0.4229, 0, 0.6377], ["S", "4i", 0.0961, 0, 0.8899]], "relaxed_in": "r²SCAN", "starting_structure": "a calculated one from the Open Quantum Materials Database"}, "values": {"band_gap_eV": 0.0}, "ground_state": {"method": "r²SCAN", "program": "dft", "energy_above_hull_meV_per_atom": 107, "band_gap_eV": 0.0, "magnetic_order": "none"}, "run_times": {"this_property": ["HSE06 single point with band energies (12 atoms, 80 k-points, bands at 11 k-points): 63 s on 16 vCPUs (Intel Xeon).", "HSE06 single point (12 atoms, 80 k-points): 29 s on 16 vCPUs (AMD EPYC).", "Together these used 25 vCPU-minutes."]}}